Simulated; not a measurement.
{"formula": "CsLiThSe3", "space_group": "Cmcm", "property": "relaxed structure and formation energy", "method": {"name": "r²SCAN+rVV10", "program": "our DFT code"}, "notes": ["A learned potential took the relaxation's first steps, and DFT finished it. No distortion of lower symmetry was looked for, except any that an order of spins or orbitals brings, so the crystal may be unstable against one.", "The values with spin–orbit coupling rest on a further run, with no atom moved. All the others leave it out. In our tests on ThN and ThTe, the coupling raised the formation energy by 0.01 eV per atom in our DFT code, but by 0.06 and 0.03 in VASP.", "The hull is built from a list of measured and predicted phases of these elements, in the same method. Most of those were relaxed by a learned potential and then loosely by DFT, which in a few left the potential's cell as it was.", "In our tests the cohesive energies of Th to Cm missed by up to 1 eV per atom.", "A label such as Se1 counts that element's sites, in the structure's order.", "The formation energy is relative to bcc Cs, bcc Li, fcc Th and trigonal Se.", "Our list of phases has no other structure of this formula, so none was compared.", "Thorium has no stable isotope, so this crystal is radioactive.", "The gap in r²SCAN+rVV10 is typically 20 to 30% too narrow, by our tests."], "values": {"formation_energy_eV_per_atom": -1.831, "energy_above_hull_meV_per_atom": 0, "cohesive_energy_eV_per_atom": 4.64, "band_gap_eV": 2.79, "gap_is_direct": false, "least_direct_gap_eV": 2.81, "density_g_per_cm3": 5.42, "volume_Å3_per_atom": 31.11, "magnetic_order": "none", "formation_energy_with_spin_orbit_eV_per_atom": -1.831, "band_gap_with_spin_orbit_eV": 2.78, "least_direct_gap_with_spin_orbit_eV": 2.8, "dimensions_of_bonding": 3, "is_polar": false, "nearest_neighbours_Å": {"Li–Se": 2.54, "Th–Se": 2.91, "Cs–Se": 3.63}, "neighbours": {"Cs": "8 Se (2 at 3.63, 4 at 3.77 and 2 at 3.85 Å)", "Li": "4 Se (2 at 2.54 and 2 at 2.57 Å) [LiSe₄ tetrahedron, angles 105 to 122°]", "Th": "6 Se (2 at 2.91 and 4 at 2.92 Å) [ThSe₆ octahedron, angles 84 to 96°]", "Se1": "2 Li at 2.57 Å (115° apart), 2 Th at 2.91 Å and 2 Cs at 3.63 Å", "Se2": "1 Li at 2.54 Å, 2 Th at 2.92 Å and 3 Cs (2 at 3.77 and 1 at 3.85 Å)"}, "shortest_distances_of_other_pairs_Å": {"Li–Th": 3.6}, "lowest_mixture_of_other_formulas": [{"formula": "Cs2Li2ThSe4", "space_group": "C2/m", "share_of_atoms": 0.75, "formation_energy_eV_per_atom": -1.731, "structure_is_from": "Alexandria"}, {"formula": "ThSe2", "space_group": "Pnma", "share_of_atoms": 0.25, "formation_energy_eV_per_atom": -2.036, "structure_is_from": "the Materials Project"}], "energy_above_that_mixture_meV_per_atom": -23}, "structure": {"cell": {"a": 4.338, "b": 15.314, "c": 11.238}, "sites": [["Cs", "4c", 0, 0.2604, 0.25], ["Li", "4c", 0, 0.5408, 0.25], ["Th", "4a", 0, 0, 0], ["Se", "4c", 0, 0.9507, 0.25], ["Se", "8f", 0, 0.3785, 0.5521]], "relaxed_in": "r²SCAN+rVV10", "before_relaxation": {"source": "a calculated one from the Alexandria database", "space_group": "Cmcm", "cell": {"a": 4.383, "b": 15.853, "c": 11.289}, "sites": [["Cs", "4c", 0, 0.2603, 0.25], ["Li", "4c", 0, 0.5362, 0.25], ["Th", "4a", 0, 0, 0], ["Se", "4c", 0, 0.9496, 0.25], ["Se", "8f", 0, 0.3834, 0.5534]]}}, "notes_on_the_results": {"notes": ["Through its 4 Se, Li shares edges with 4 Th, and corners with 2 Li (Li–Se–Li 115°). Through its 6 Se, Th shares edges with 4 Li and 2 Th, and corners with 2 Th (Th–Se–Th 150°). That count leaves out Cs.", "The relaxed crystal is itself among the listed phases, one from OQMD.", "No moments survive from a start with parallel spins.", "The band gap is indirect, from a point near k = (0, 1, 0.17) to the zone-boundary point k = (0, 1, 0). At their nearest, the two edges' k-points lie 0.09 Å⁻¹ apart. The least direct gap lies at the zone-boundary point k = (0, 1, 0). Here k is in the reciprocal axes of the conventional cell."], "on_the_method": {"known_error": "On compounds with a large volume per atom in our tests, it missed measured formation enthalpies by 0.06 eV per atom and volumes by 1.7% on average. Its competing phases and elements may have used any of our builds. Put on one zero, their energies agreed within 0.13 meV per atom in nine of ten, but about one magnetic run in fifty ended in another state."}}, "run_times": {"relaxation_and_ground_state": ["The learned potential PET-MAD, first guess at the structure, which DFT may not use (12 atoms): 15 s on 4 vCPUs (AMD EPYC).", "Our DFT code, r²SCAN+rVV10 single point, 3 runs (12 atoms): from 6 s (24 k-points) to 28 s (120 k-points) on 4 vCPUs, summing to 57 s.", "Our DFT code, r²SCAN+rVV10 relaxation (12 atoms, 24 k-points, 5 steps): 12 s on 4 vCPUs (AMD EPYC).", "Our DFT code, r²SCAN+rVV10 single point with band energies (12 atoms, 24 k-points, bands at 49 k-points): 8 s on 16 vCPUs (AMD EPYC).", "Our DFT code, r²SCAN+rVV10 single point with band energies (12 atoms, 24 k-points, bands at 20 k-points): 20 s on 4 vCPUs (Intel Xeon).", "Our DFT code, r²SCAN+rVV10+SOC single point with band energies (12 atoms, 24 k-points, bands at 12 k-points): 13 s on 16 vCPUs (AMD EPYC).", "Together these used 13 vCPU-minutes."]}}